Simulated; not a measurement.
{"formula": "SrIrCuSi2", "space_group": "I-4m2", "property": "electric field gradients and quadrupole couplings", "method": {"name": "r²SCAN", "program": "dft", "known_error": "These runs use's own PAW data, which differ from the ground state's."}, "notes": ["The gradients are for atoms at rest. Vzz is the tensor's principal value of largest size. A coupling is the size of eQVzz/h, for the isotope's tabulated quadrupole moment Q (Stone, IAEA, INDC(NDS)-0833, 2021).", "Spin–orbit coupling is left out, which can move the gradients at and beside Ir. In our tests it moved some heavy elements' by next to nothing, and Bi's in Bi₂Se₃ by over half."], "caution": "Some of these results are doubtful; see the notes after them.", "structure": {"cell": {"a": 4.133, "c": 10.33}, "sites": [["Sr", "2a", 0, 0, 0], ["Ir", "2c", 0, 0.5, 0.25], ["Cu", "2d", 0, 0.5, 0.75], ["Si", "4e", 0, 0, 0.3689]], "relaxed_in": "r²SCAN", "starting_structure": "a calculated one from the Alexandria database"}, "values": {"sites": {"Sr": {"Vzz_1e21_V_per_m2": -2.8, "asymmetry": 0.0, "isotope": "87Sr", "quadrupole_coupling_size_MHz": 20.6, "highest_NQR_line_MHz": 3.44}, "Ir": {"Vzz_1e21_V_per_m2": -13.7, "asymmetry": 0.0, "Vzz_axis": "along c", "isotope": "191Ir", "quadrupole_coupling_size_MHz": 270, "highest_NQR_line_MHz": 135}, "Cu": {"Vzz_1e21_V_per_m2": 2.52, "asymmetry": 0.0, "isotope": "63Cu", "quadrupole_coupling_size_MHz": 13.4, "highest_NQR_line_MHz": 6.71}, "Si": {"Vzz_1e21_V_per_m2": -2.95, "asymmetry": 0.66}}}, "ground_state": {"method": "r²SCAN", "program": "dft", "energy_above_hull_meV_per_atom": 93, "magnetic_order": "none"}, "notes_on_the_results": {"notes": ["By Löwdin's projections in the DFT code, Ir's d orbitals hold 8.14 electrons, and dxy + dx²−y² − (dxz + dyz)/2 − dz² is −0.13, with z along the axis of Vzz. These counts move charge from anions to cations, so they compare only between sites with like neighbours, and to about 0.03 electron. A positive imbalance makes Vzz more positive, but uneven p orbitals, which aren't counted, often outweigh it.", "The gradient at Ir is less sure than the known error says.", "At Sr, Cu and Si, a coarser mesh of k-points may change the gradient by up to a quarter, or by 0.04 × 10²¹ V/m² where it is small."]}, "run_times": {"this_property": ["r²SCAN single point with electric field gradients (5 atoms, 4,608 k-points): 55 s on 4 vCPUs (Intel Xeon).", "r²SCAN single point with electric field gradients on a coarser k-mesh as a check (5 atoms, 2,048 k-points): 24 s on 4 vCPUs (Intel Xeon).", "r²SCAN single point (5 atoms, 972 k-points): 26 s on 4 vCPUs (Intel Xeon).", "Together these used 7.0 vCPU-minutes."]}}